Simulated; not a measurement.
{"material": "amorphous SiO₂/largely crystalline HfO₂ with an oxide layer of La, at 3.6×10¹⁴ cations/cm²", "family": "thinner and thicker dipole layers between amorphous silica and largely crystalline hafnia", "design": {"dopant": "La", "codopant": null, "share": 50, "cations": 4}, "added_cations_1e14_per_cm2": {"La": 3.63}, "method": "Learned potentials made this structure. NEP89 quenched the two films, and PET-MAD relaxed them, and then, with every mass set to 25 u, melted the middle of the stack at 5000 K, held it at 3200 K for 4.5 ps, cooled it to 1400 K in 9 ps and then to 100 K, and relaxed it. r²SCAN at 500 eV (PAW, Γ point, dipole correction) then relaxed it for up to 12 steps, towards 0.12 eV/Å. Atoms tagged 0 stayed where the potentials put them, and those tagged 2 moved as one body. The undoped stacks' and crystalline oxides' values were calculated beforehand in the DFT code, with the same PAW files. A threshold shift is the vacuum step of a blank, which is the same stack with a layer of HfO₂, less this stack's. The blank's layer has as many cations as this one. What HSE06 adds to the blank is taken from a blank with eight. No cell was tested for whether bonds still join the silica to the hafnia.", "check_against_measurements": "At this dose the method failed its check. With La, Al and Y, mean shifts from the blank were 0.165 V off, where predicting no shift gives 0.166, though the three came out in the measured order. From the stack with no layer, which wasn't the check's zero, they were 0.05 V off. The measured values were interpolated or scaled from other doses, and the other elements and quantities are unchecked at this one. Measured with La alone, in other stacks: −55 mV for each 10¹⁴/cm² (Suarez-Segovia et al., IEEE Electron Device Letters), and −0.35 V from a cap of unknown dose (Sato et al., VLSI Symposium 2008).", "limits": "There is no silicon channel, gate metal or fixed charge, and the layer was put at the interface by hand. The potentials have no explicit long-range electrostatics. PET-MAD's energies favour large dipoles more than r²SCAN's do, so it probably exaggerates differences between layers. The slab's free faces can set its gap. The melt's height is fixed by an assumed volume for each oxide, which the added thickness mostly repeats.", "note": "This is one small glass. Its step scatters from glass to glass by 0.6 to 1.2 V, depending on the layer, so only the mean of many is a prediction. A state's shares are as the DFT code divides it among the atoms, and another division would give other shares.", "zero_of_the_shifts": "The blank only adds HfO₂ to HfO₂, which should shift nothing, yet its vacuum step lies 0.21 ± 0.05 V from that of the stack with no layer, for an unknown cause. So the zero of these shifts is unsure by about that much, and those from the blank were mostly more negative than the measured ones.", "threshold_shift_of_all_cells_V": {"mean": -0.358, "standard_error": 0.069, "cells": 128, "mean_from_the_stack_with_no_layer": -0.145}, "r2SCAN": {"vacuum_step_hafnia_less_silica_eV": -0.083, "slab_gap_eV": 3.734, "highest_filled_state_shares": {"O": 0.94, "Si": 0.0, "Hf": 0.06, "La": 0.0}, "lowest_empty_state_shares": {"O": 0.48, "Si": 0.02, "Hf": 0.45, "La": 0.04}, "threshold_shift_V": -0.209, "largest_force_left_eV_per_angstrom": 0.087, "dopants": {"La": {"effective_coordination_number": 5.19, "oxygen_bond_angstrom": 2.445, "share_of_its_oxygens_on_Si": 0.15, "share_of_its_oxygens_on_Hf": 0.9}}, "Si_O_Si_bridges": 46, "oxygens_on_one_Si": 4, "O_O_bonds": 0}, "structure_from_the_learned_potentials": {"cell_angstrom": [10.5, 10.5, 28.0], "elements": "O O O O Si O O Si O Si O Si O O O O O Si Si O O Si Si Si O Si O O O Si O O O Si Si O O O Si O Si O O Si O Si O O Si O O O O O Si O O O O O O Si O Si Si O O O Si O O Si O O Hf O O O O O Hf O Hf Hf O O O Hf Hf O Hf Hf O O Hf Hf O O O O O O O O O Hf O O Hf Hf O O O O O O O Hf O O O Hf Hf Hf O Hf Hf O O O Hf O O O Hf O O O Hf O Hf O Hf O La La O La O O O La O O", "tags": "1110101011001110101010100111111101010000011100000000000110011100111100011122121222121121222221111111221212212122121121211121112222122112211121221111111111", "positions_angstrom": [[3.205, 5.419, 11.863], [7.865, 8.436, 9.695], [7.719, 4.414, 11.745], [5.884, 2.443, 5.594], [9.803, 2.544, 10.632], [0.564, 1.267, 5.509], [6.493, 2.055, 12.198], [8.22, 1.629, 8.394], [8.608, 6.064, 9.666], [3.177, 5.87, 10.351], [4.979, 0.571, 7.359], [3.121, 4.092, 7.777], [6.719, 10.048, 11.602], [0.527, 8.831, 10.002], [8.996, 7.519, 14.616], [8.508, 2.124, 5.354], [9.308, 10.098, 11.285], [9.2, 8.319, 5.971], [1.672, 8.168, 9.095], [8.0, 7.351, 5.365], [5.622, 1.073, 9.819], [5.835, 0.018, 8.612], [7.975, 9.164, 11.12], [1.862, 1.843, 8.871], [3.276, 1.653, 5.725], [4.361, 7.996, 9.058], [8.431, 2.089, 9.893], [3.384, 4.737, 9.227], [9.635, 6.082, 12.25], [9.329, 7.47, 13.028], [10.06, 4.14, 10.529], [1.881, 6.688, 9.745], [7.012, 6.582, 7.642], [8.979, 5.24, 11.02], [3.934, 6.487, 6.264], [3.082, 8.942, 9.361], [9.583, 1.3, 7.591], [5.411, 6.386, 5.569], [4.66, 1.943, 6.544], [0.157, 7.94, 5.322], [6.974, 6.236, 6.041], [1.557, 0.003, 11.756], [2.92, 1.673, 10.098], [7.819, 2.988, 12.592], [1.915, 0.639, 7.78], [9.534, 1.0, 5.987], [1.792, 3.168, 7.909], [2.84, 7.321, 5.404], [8.152, 7.243, 8.602], [7.395, 0.229, 8.206], [2.162, 9.77, 5.518], [4.149, 7.168, 7.705], [7.429, 4.682, 5.722], [3.195, 5.057, 6.489], [1.643, 8.293, 5.902], [4.282, 0.428, 11.906], [4.501, 6.918, 10.259], [9.048, 9.944, 5.72], [7.467, 2.858, 7.636], [8.002, 8.022, 12.27], [5.466, 7.11, 17.021], [5.76, 0.833, 11.397], [4.41, 3.12, 7.633], [1.981, 0.748, 6.134], [2.797, 1.079, 11.638], [0.505, 1.824, 9.852], [5.592, 8.985, 8.914], [2.649, 2.129, 12.851], [7.337, 3.072, 6.028], [9.196, 7.953, 7.574], [1.437, 8.235, 7.498], [0.33, 9.507, 11.461], [2.512, 2.225, 16.168], [4.258, 10.076, 17.203], [2.277, 0.516, 22.25], [0.525, 6.914, 22.674], [2.337, 4.722, 17.305], [2.281, 9.762, 20.666], [4.006, 5.981, 18.659], [5.778, 9.77, 20.662], [9.276, 0.517, 22.248], [5.778, 7.243, 20.863], [5.999, 6.145, 18.782], [5.777, 0.52, 22.247], [6.734, 2.183, 16.516], [4.941, 0.749, 14.737], [5.777, 1.993, 20.857], [7.437, 4.05, 16.056], [7.529, 8.356, 21.146], [7.528, 4.474, 22.619], [5.777, 5.769, 22.251], [0.529, 3.102, 21.148], [4.029, 4.473, 22.623], [9.213, 3.63, 16.816], [4.064, 5.351, 16.542], [5.918, 9.419, 18.338], [0.949, 8.462, 18.953], [6.731, 5.596, 14.894], [2.31, 9.446, 14.804], [9.492, 0.045, 16.278], [0.528, 4.472, 22.62], [9.278, 7.238, 20.854], [5.725, 4.376, 17.408], [7.531, 6.916, 22.673], [6.849, 0.631, 18.622], [7.528, 3.106, 21.146], [2.278, 7.235, 20.86], [7.593, 3.218, 19.06], [4.027, 8.354, 21.15], [9.661, 5.07, 18.27], [7.528, 9.724, 22.621], [0.526, 9.722, 22.617], [7.099, 7.925, 19.029], [2.278, 1.985, 20.859], [2.497, 8.136, 17.065], [1.439, 0.817, 18.191], [4.026, 6.915, 22.678], [5.962, 2.402, 18.389], [9.279, 1.988, 20.859], [7.745, 3.054, 14.196], [4.0, 2.66, 18.945], [2.177, 2.743, 18.04], [4.027, 3.106, 21.148], [1.857, 6.557, 18.511], [4.148, 8.602, 19.169], [2.515, 9.669, 18.526], [2.277, 5.766, 22.252], [5.777, 4.521, 20.664], [4.027, 1.665, 22.674], [4.029, 9.723, 22.623], [3.626, 2.195, 14.605], [7.527, 1.667, 22.672], [9.275, 9.766, 20.663], [3.63, 6.689, 15.097], [3.898, 8.789, 15.6], [9.279, 4.515, 20.662], [0.528, 1.663, 22.678], [0.368, 3.203, 18.877], [7.082, 7.401, 15.753], [6.996, 9.282, 16.566], [9.277, 5.768, 22.246], [7.822, 5.82, 17.486], [0.529, 8.351, 21.145], [2.28, 4.514, 20.667], [0.379, 8.703, 15.908], [7.146, 0.492, 14.996], [0.468, 5.831, 19.564], [9.366, 1.339, 18.12], [0.2, 6.393, 17.153], [4.354, 4.053, 14.883], [9.278, 2.314, 12.183], [4.889, 5.993, 13.326], [5.724, 8.17, 14.494], [0.119, 8.465, 12.732]]}, "structure_after_r2SCAN": {"cell_angstrom": [10.5, 10.5, 28.0], "elements": "O O O O Si O O Si O Si O Si O O O O O Si Si O O Si Si Si O Si O O O Si O O O Si Si O O O Si O Si O O Si O Si O O Si O O O O O Si O O O O O O Si O Si Si O O O Si O O Si O O Hf O O O O O Hf O Hf Hf O O O Hf Hf O Hf Hf O O Hf Hf O O O O O O O O O Hf O O Hf Hf O O O O O O O Hf O O O Hf Hf Hf O Hf Hf O O O Hf O O O Hf O O O Hf O Hf O Hf O La La O La O O O La O O", "tags": "1110101011001110101010100111111101010000011100000000000110011100111100011122121222121121222221111111221212212122121121211121112222122112211121221111111111", "positions_angstrom": [[3.192, 5.386, 11.836], [7.856, 8.434, 9.679], [7.783, 4.405, 11.62], [5.884, 2.443, 5.594], [9.848, 2.535, 10.583], [0.564, 1.267, 5.509], [6.56, 2.052, 12.112], [8.22, 1.629, 8.394], [8.665, 6.07, 9.617], [3.155, 5.87, 10.347], [4.979, 0.571, 7.359], [3.121, 4.092, 7.777], [6.754, 10.008, 11.596], [0.507, 8.875, 9.929], [9.176, 7.488, 14.515], [8.508, 2.124, 5.354], [9.334, 10.105, 11.286], [9.2, 8.319, 5.971], [1.673, 8.179, 9.087], [8.0, 7.351, 5.365], [5.658, 1.069, 9.815], [5.835, 0.018, 8.612], [8.019, 9.144, 11.109], [1.862, 1.843, 8.871], [3.276, 1.653, 5.725], [4.358, 7.998, 9.059], [8.456, 2.088, 9.88], [3.383, 4.761, 9.204], [9.756, 6.024, 12.165], [9.463, 7.417, 12.933], [10.122, 4.118, 10.402], [1.867, 6.705, 9.743], [7.012, 6.582, 7.642], [9.063, 5.218, 10.937], [3.934, 6.487, 6.264], [3.082, 8.948, 9.353], [9.583, 1.3, 7.591], [5.411, 6.386, 5.569], [4.66, 1.943, 6.544], [0.157, 7.94, 5.322], [6.974, 6.236, 6.041], [1.598, 0.012, 11.69], [2.957, 1.682, 10.05], [7.884, 2.992, 12.482], [1.915, 0.639, 7.78], [9.534, 1.0, 5.987], [1.792, 3.168, 7.909], [2.84, 7.321, 5.404], [8.152, 7.243, 8.602], [7.395, 0.229, 8.206], [2.162, 9.77, 5.518], [4.149, 7.168, 7.705], [7.429, 4.682, 5.722], [3.195, 5.057, 6.489], [1.643, 8.293, 5.902], [4.31, 0.376, 11.835], [4.488, 6.92, 10.259], [9.048, 9.944, 5.72], [7.467, 2.858, 7.636], [8.115, 7.964, 12.206], [5.629, 7.072, 16.769], [5.801, 0.799, 11.392], [4.41, 3.12, 7.633], [1.981, 0.748, 6.134], [2.845, 1.073, 11.585], [0.521, 1.766, 9.828], [5.588, 8.983, 8.902], [2.735, 2.155, 12.756], [7.337, 3.072, 6.028], [9.196, 7.953, 7.574], [1.437, 8.235, 7.498], [0.37, 9.528, 11.404], [2.784, 2.211, 15.996], [4.42, 10.119, 16.96], [2.477, 0.546, 21.972], [0.725, 6.945, 22.396], [2.52, 4.726, 17.084], [2.481, 9.793, 20.388], [4.188, 6.005, 18.425], [5.978, 9.8, 20.384], [9.476, 0.548, 21.97], [5.978, 7.274, 20.585], [6.172, 6.159, 18.555], [5.977, 0.55, 21.969], [6.92, 2.219, 16.305], [5.142, 0.725, 14.496], [5.977, 2.023, 20.579], [7.619, 4.093, 15.885], [7.729, 8.387, 20.868], [7.728, 4.505, 22.341], [5.977, 5.8, 21.973], [0.729, 3.133, 20.87], [4.229, 4.504, 22.345], [9.422, 3.655, 16.565], [4.246, 5.343, 16.311], [6.085, 9.452, 18.09], [1.132, 8.498, 18.678], [6.911, 5.594, 14.655], [2.483, 9.434, 14.544], [9.603, 0.051, 16.02], [0.728, 4.503, 22.341], [9.478, 7.268, 20.575], [5.904, 4.387, 17.208], [7.731, 6.947, 22.395], [7.053, 0.643, 18.351], [7.728, 3.137, 20.867], [2.478, 7.266, 20.582], [7.805, 3.233, 18.785], [4.226, 8.385, 20.872], [9.873, 5.088, 18.024], [7.728, 9.755, 22.343], [0.726, 9.752, 22.339], [7.277, 7.96, 18.745], [2.478, 2.016, 20.58], [2.689, 8.174, 16.822], [1.589, 0.839, 17.933], [4.226, 6.946, 22.4], [6.153, 2.415, 18.162], [9.479, 2.019, 20.58], [7.862, 3.083, 14.061], [4.188, 2.666, 18.696], [2.368, 2.77, 17.828], [4.227, 3.136, 20.87], [2.059, 6.578, 18.262], [4.331, 8.618, 18.899], [2.702, 9.712, 18.269], [2.477, 5.796, 21.974], [5.977, 4.552, 20.386], [4.227, 1.696, 22.396], [4.229, 9.754, 22.345], [3.851, 2.192, 14.425], [7.726, 1.697, 22.394], [9.475, 9.796, 20.385], [3.764, 6.689, 14.897], [4.073, 8.808, 15.352], [9.478, 4.546, 20.384], [0.728, 1.694, 22.399], [0.55, 3.237, 18.631], [7.217, 7.393, 15.523], [7.088, 9.274, 16.291], [9.477, 5.799, 21.967], [8.007, 5.842, 17.252], [0.728, 8.382, 20.867], [2.48, 4.545, 20.389], [0.568, 8.703, 15.727], [7.417, 0.523, 14.826], [0.672, 5.866, 19.319], [9.558, 1.359, 17.908], [0.411, 6.409, 16.899], [4.566, 4.053, 14.671], [9.356, 2.322, 12.125], [5.026, 6.022, 13.133], [5.851, 8.109, 14.227], [0.23, 8.427, 12.62]]}, "run_times": ["melt and quench of 2 cells with the learned potential PET-MAD, 64 runs (154 atoms): 1,943 to 4,357 s each on 4 vCPUs (AMD EPYC, Intel Xeon).", "r²SCAN relaxation, 128 runs (154 atoms): 103 to 865 s each on 16 vCPUs (AMD EPYC, Intel Xeon).", "HSE06 single point, 4 runs (154 atoms): 361 to 417 s each on 16 vCPUs (AMD EPYC)."]}